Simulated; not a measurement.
{"material": "amorphous Ge₀.₆B₀.₄O₁.₈ on GaN", "family": "amorphous insulators on GaN and silicon carbide", "design": {"channel": "GaN", "host": "Ge", "guest": "B", "share": 0.4, "nitrogen": 0}, "what": "one periodic stack of amorphous Ge₀.₆B₀.₄O₁.₈ and GaN(0001), with two interfaces", "formula": "Ga120B18Ge27H18N120O90", "method": "Quenched from the melt with the learned potential PET-MAD, and partly relaxed in r²SCAN with the channel's inner planes held. The barriers use this stack's line-up, HSE06 edges for the channel, and dielectric-dependent PBE0 edges for the vibrating glass. The channel is two mirrored halves, whose backs are capped with hydrogen and face each other across a gap.", "check_against_measurements": {"summary": "Barriers for holes were compared with 18 photoemission values from three groups, mostly of simple oxides on GaN. A change of insulator within one group's values was 0.63 eV off, against 1.03 eV for predicting no change, but among the metal oxides alone it was hardly better than predicting no change. Barriers for electrons failed the same check (1.6 eV off, no better than no change), and oxynitrides, the interface's own dipole and the other properties are unchecked.", "properties": {"barrier for holes": {"bar": "missed, with an error in a change of 0.63 eV, where 0.5 was allowed and predicting no change gives 1.03", "least_change_taken_as_resolved": "0.65 eV"}}, "failed": {"barrier for electrons": "an error in a change of 1.63 eV, against a bar of 0.50 and 1.60 for predicting no change"}}, "known_limit": "Against 12 measured cases on GaN and SiC, ten of this method's conduction edges were within about 0.8 eV, as often high as low. MgO's was about 3 eV too low, and that of an oxide of Al and Ti 1.5 eV too high. So a change in the barrier for electrons between insulators was no better than predicting none.", "caveats": ["By our own rule, a cell is partly crystallised if its cations' strongest Bragg peak is over half a perfect crystal's. Glassy ones have 0.15 to 0.4 of it, and some lie between.", "The hybrid's gaps of these glasses can miss those of real films by about 2 eV either way. Silica's is 9.9 eV against a measured 8.9 (Afanas'ev and Stesmans, 2000), and MgO's barriers on GaN are 2.3 eV for holes and 0.1 for electrons, against a measured 1.2 and 2.8 (Supardan and colleagues, 2019)."], "quench_ps": 13.8, "partly_crystallised": false, "strongest_bragg_peak_of_the_cations": 0.187, "barriers_ev": {"electrons": 1.1, "holes": 3.593}, "r2scan_gap_at_one_k_point_ev": 2.037, "largest_force_left_ev_angstrom": 0.126, "structure_from_learned_potential": {"lattice_angstrom": [[9.567, 5.524, 0.0], [-9.567, 5.524, 0.0], [0.0, 0.0, 48.492]], "sites_fractional": [["Ga", 0.0056, 0.5027, 0.5791], ["Ga", 0.1682, 0.8361, 0.5807], ["Ga", 0.0081, 0.0058, 0.5778], ["Ga", 0.1684, 0.3386, 0.5803], ["Ga", 0.3404, 0.6762, 0.5797], ["Ga", 0.3359, 0.1671, 0.5777], ["Ga", 0.492, 0.4906, 0.579], ["Ga", 0.6713, 0.8324, 0.5779], ["Ga", 0.5042, 0.0053, 0.5748], ["Ga", 0.6723, 0.3357, 0.578], ["Ga", 0.8228, 0.6558, 0.5821], ["Ga", 0.8355, 0.1696, 0.5764], ["N", 0.1718, 0.671, 0.5659], ["N", 0.3332, 0.9966, 0.5641], ["N", 0.1702, 0.1731, 0.5654], ["N", 0.3323, 0.5055, 0.566], ["N", 0.5079, 0.8378, 0.5648], ["N", 0.5026, 0.3305, 0.5644], ["N", 0.6607, 0.6605, 0.5659], ["N", 0.839, 0.003, 0.5653], ["N", 0.673, 0.1723, 0.5637], ["N", 0.8399, 0.5037, 0.5655], ["N", 0.9944, 0.8304, 0.5678], ["N", 0.0002, 0.3338, 0.5645], ["Ga", 0.1676, 0.6674, 0.5259], ["Ga", 0.3321, 0.9988, 0.5246], ["Ga", 0.1672, 0.1684, 0.5253], ["Ga", 0.3329, 0.5009, 0.5258], ["Ga", 0.5006, 0.8327, 0.5249], ["Ga", 0.5003, 0.333, 0.5249], ["Ga", 0.6659, 0.665, 0.5257], ["Ga", 0.8342, 0.0004, 0.5249], ["Ga", 0.668, 0.1684, 0.5241], ["Ga", 0.8349, 0.5011, 0.5256], ["Ga", 0.9987, 0.8318, 0.5264], ["Ga", 0.0005, 0.334, 0.525], ["N", 0.0, 0.5, 0.5118], ["N", 0.1667, 0.8333, 0.5118], ["N", 0.0, 0.0, 0.5118], ["N", 0.1667, 0.3333, 0.5118], ["N", 0.3333, 0.6667, 0.5118], ["N", 0.3333, 0.1667, 0.5118], ["N", 0.5, 0.5, 0.5118], ["N", 0.6667, 0.8333, 0.5118], ["N", 0.5, 0.0, 0.5118], ["N", 0.6667, 0.3333, 0.5118], ["N", 0.8333, 0.6667, 0.5118], ["N", 0.8333, 0.1667, 0.5118], ["Ga", 0.0, 0.5, 0.4715], ["Ga", 0.1667, 0.8333, 0.4715], ["Ga", 0.0, 0.0, 0.4715], ["Ga", 0.1667, 0.3333, 0.4715], ["Ga", 0.3333, 0.6667, 0.4715], ["Ga", 0.3333, 0.1667, 0.4715], ["Ga", 0.5, 0.5, 0.4715], ["Ga", 0.6667, 0.8333, 0.4715], ["Ga", 0.5, 0.0, 0.4715], ["Ga", 0.6667, 0.3333, 0.4715], ["Ga", 0.8333, 0.6667, 0.4715], ["Ga", 0.8333, 0.1667, 0.4715], ["N", 0.1667, 0.6667, 0.4583], ["N", 0.3333, 1.0, 0.4583], ["N", 0.1667, 0.1667, 0.4583], ["N", 0.3333, 0.5, 0.4583], ["N", 0.5, 0.8333, 0.4583], ["N", 0.5, 0.3333, 0.4583], ["N", 0.6667, 0.6667, 0.4583], ["N", 0.8333, 1.0, 0.4583], ["N", 0.6667, 0.1667, 0.4583], ["N", 0.8333, 0.5, 0.4583], ["N", 0.0, 0.8333, 0.4583], ["N", 1.0, 0.3333, 0.4583], ["Ga", 0.1667, 0.6667, 0.4179], ["Ga", 0.3333, 1.0, 0.4179], ["Ga", 0.1667, 0.1667, 0.4179], ["Ga", 0.3333, 0.5, 0.4179], ["Ga", 0.5, 0.8333, 0.4179], ["Ga", 0.5, 0.3333, 0.4179], ["Ga", 0.6667, 0.6667, 0.4179], ["Ga", 0.8333, 1.0, 0.4179], ["Ga", 0.6667, 0.1667, 0.4179], ["Ga", 0.8333, 0.5, 0.4179], ["Ga", 0.0, 0.8333, 0.4179], ["Ga", 1.0, 0.3333, 0.4179], ["N", 0.0, 0.5, 0.4047], ["N", 0.1667, 0.8333, 0.4047], ["N", 0.0, 0.0, 0.4047], ["N", 0.1667, 0.3333, 0.4047], ["N", 0.3333, 0.6667, 0.4047], ["N", 0.3333, 0.1667, 0.4047], ["N", 0.5, 0.5, 0.4047], ["N", 0.6667, 0.8333, 0.4047], ["N", 0.5, 0.0, 0.4047], ["N", 0.6667, 0.3333, 0.4047], ["N", 0.8333, 0.6667, 0.4047], ["N", 0.8333, 0.1667, 0.4047], ["Ga", 0.0, 0.5, 0.3644], ["Ga", 0.1667, 0.8333, 0.3644], ["Ga", 0.0, 0.0, 0.3644], ["Ga", 0.1667, 0.3333, 0.3644], ["Ga", 0.3333, 0.6667, 0.3644], ["Ga", 0.3333, 0.1667, 0.3644], ["Ga", 0.5, 0.5, 0.3644], ["Ga", 0.6667, 0.8333, 0.3644], ["Ga", 0.5, 0.0, 0.3644], ["Ga", 0.6667, 0.3333, 0.3644], ["Ga", 0.8333, 0.6667, 0.3644], ["Ga", 0.8333, 0.1667, 0.3644], ["N", 0.1667, 0.6667, 0.3512], ["N", 0.3333, 1.0, 0.3512], ["N", 0.1667, 0.1667, 0.3512], ["N", 0.3333, 0.5, 0.3512], ["N", 0.5, 0.8333, 0.3512], ["N", 0.5, 0.3333, 0.3512], ["N", 0.6667, 0.6667, 0.3512], ["N", 0.8333, 1.0, 0.3512], ["N", 0.6667, 0.1667, 0.3512], ["N", 0.8333, 0.5, 0.3512], ["N", 0.0, 0.8333, 0.3512], ["N", 1.0, 0.3333, 0.3512], ["H", 0.3333, 1.0, 0.3301], ["H", 0.1667, 0.1667, 0.3301], ["H", 0.3333, 0.5, 0.3301], ["H", 0.5, 0.8333, 0.3301], ["H", 0.6667, 0.6667, 0.3301], ["H", 0.6667, 0.1667, 0.3301], ["H", 0.8333, 0.5, 0.3301], ["H", 0.0, 0.8333, 0.3301], ["H", 1.0, 0.3333, 0.3301], ["Ga", 0.9876, 0.4893, 0.0014], ["Ga", 0.1651, 0.8338, 0.9991], ["Ga", 0.0009, 0.9999, 0.0028], ["Ga", 0.1698, 0.3308, 0.0008], ["Ga", 0.328, 0.6624, 0.0012], ["Ga", 0.3373, 0.1664, 0.0018], ["Ga", 0.4987, 0.4986, 0.0014], ["Ga", 0.6625, 0.8327, 0.0], ["Ga", 0.4986, 0.9911, 0.9982], ["Ga", 0.6656, 0.3349, 0.0005], ["Ga", 0.8339, 0.6643, 0.0002], ["Ga", 0.8355, 0.1713, 0.998], ["N", 0.1569, 0.662, 0.0121], ["N", 0.3359, 0.9961, 0.0131], ["N", 0.169, 0.1649, 0.0148], ["N", 0.3315, 0.4974, 0.0138], ["N", 0.4949, 0.8274, 0.0144], ["N", 0.5005, 0.3324, 0.0145], ["N", 0.668, 0.6682, 0.0127], ["N", 0.8332, 0.003, 0.0125], ["N", 0.6657, 0.1646, 0.0108], ["N", 0.8273, 0.4991, 0.0156], ["N", 0.9984, 0.8326, 0.0134], ["N", 0.0014, 0.3291, 0.0136], ["Ga", 0.1651, 0.6664, 0.053], ["Ga", 0.3342, 0.9991, 0.0531], ["Ga", 0.1675, 0.1669, 0.0543], ["Ga", 0.3331, 0.4996, 0.0537], ["Ga", 0.4995, 0.833, 0.0537], ["Ga", 0.5004, 0.3332, 0.054], ["Ga", 0.6674, 0.6673, 0.0531], ["Ga", 0.8329, 0.0007, 0.0532], ["Ga", 0.6664, 0.1661, 0.0525], ["Ga", 0.8323, 0.5, 0.0545], ["Ga", 1.0, 0.8327, 0.0536], ["Ga", 0.9999, 0.3322, 0.0536], ["N", 0.0, 0.5, 0.0668], ["N", 0.1667, 0.8333, 0.0668], ["N", 0.0, 0.0, 0.0668], ["N", 0.1667, 0.3333, 0.0668], ["N", 0.3333, 0.6667, 0.0668], ["N", 0.3333, 0.1667, 0.0668], ["N", 0.5, 0.5, 0.0668], ["N", 0.6667, 0.8333, 0.0668], ["N", 0.5, 0.0, 0.0668], ["N", 0.6667, 0.3333, 0.0668], ["N", 0.8333, 0.6667, 0.0668], ["N", 0.8333, 0.1667, 0.0668], ["Ga", 0.0, 0.5, 0.1071], ["Ga", 0.1667, 0.8333, 0.1071], ["Ga", 0.0, 0.0, 0.1071], ["Ga", 0.1667, 0.3333, 0.1071], ["Ga", 0.3333, 0.6667, 0.1071], ["Ga", 0.3333, 0.1667, 0.1071], ["Ga", 0.5, 0.5, 0.1071], ["Ga", 0.6667, 0.8333, 0.1071], ["Ga", 0.5, 0.0, 0.1071], ["Ga", 0.6667, 0.3333, 0.1071], ["Ga", 0.8333, 0.6667, 0.1071], ["Ga", 0.8333, 0.1667, 0.1071], ["N", 0.1667, 0.6667, 0.1203], ["N", 0.3333, 1.0, 0.1203], ["N", 0.1667, 0.1667, 0.1203], ["N", 0.3333, 0.5, 0.1203], ["N", 0.5, 0.8333, 0.1203], ["N", 0.5, 0.3333, 0.1203], ["N", 0.6667, 0.6667, 0.1203], ["N", 0.8333, 1.0, 0.1203], ["N", 0.6667, 0.1667, 0.1203], ["N", 0.8333, 0.5, 0.1203], ["N", 0.0, 0.8333, 0.1203], ["N", 1.0, 0.3333, 0.1203], ["Ga", 0.1667, 0.6667, 0.1607], ["Ga", 0.3333, 1.0, 0.1607], ["Ga", 0.1667, 0.1667, 0.1607], ["Ga", 0.3333, 0.5, 0.1607], ["Ga", 0.5, 0.8333, 0.1607], ["Ga", 0.5, 0.3333, 0.1607], ["Ga", 0.6667, 0.6667, 0.1607], ["Ga", 0.8333, 1.0, 0.1607], ["Ga", 0.6667, 0.1667, 0.1607], ["Ga", 0.8333, 0.5, 0.1607], ["Ga", 0.0, 0.8333, 0.1607], ["Ga", 1.0, 0.3333, 0.1607], ["N", 0.0, 0.5, 0.1739], ["N", 0.1667, 0.8333, 0.1739], ["N", 0.0, 0.0, 0.1739], ["N", 0.1667, 0.3333, 0.1739], ["N", 0.3333, 0.6667, 0.1739], ["N", 0.3333, 0.1667, 0.1739], ["N", 0.5, 0.5, 0.1739], ["N", 0.6667, 0.8333, 0.1739], ["N", 0.5, 0.0, 0.1739], ["N", 0.6667, 0.3333, 0.1739], ["N", 0.8333, 0.6667, 0.1739], ["N", 0.8333, 0.1667, 0.1739], ["Ga", 0.0, 0.5, 0.2142], ["Ga", 0.1667, 0.8333, 0.2142], ["Ga", 0.0, 0.0, 0.2142], ["Ga", 0.1667, 0.3333, 0.2142], ["Ga", 0.3333, 0.6667, 0.2142], ["Ga", 0.3333, 0.1667, 0.2142], ["Ga", 0.5, 0.5, 0.2142], ["Ga", 0.6667, 0.8333, 0.2142], ["Ga", 0.5, 0.0, 0.2142], ["Ga", 0.6667, 0.3333, 0.2142], ["Ga", 0.8333, 0.6667, 0.2142], ["Ga", 0.8333, 0.1667, 0.2142], ["N", 0.1667, 0.6667, 0.2274], ["N", 0.3333, 1.0, 0.2274], ["N", 0.1667, 0.1667, 0.2274], ["N", 0.3333, 0.5, 0.2274], ["N", 0.5, 0.8333, 0.2274], ["N", 0.5, 0.3333, 0.2274], ["N", 0.6667, 0.6667, 0.2274], ["N", 0.8333, 1.0, 0.2274], ["N", 0.6667, 0.1667, 0.2274], ["N", 0.8333, 0.5, 0.2274], ["N", 0.0, 0.8333, 0.2274], ["N", 1.0, 0.3333, 0.2274], ["H", 0.3333, 1.0, 0.2485], ["H", 0.1667, 0.1667, 0.2485], ["H", 0.3333, 0.5, 0.2485], ["H", 0.5, 0.8333, 0.2485], ["H", 0.6667, 0.6667, 0.2485], ["H", 0.6667, 0.1667, 0.2485], ["H", 0.8333, 0.5, 0.2485], ["H", 0.0, 0.8333, 0.2485], ["H", 1.0, 0.3333, 0.2485], ["O", 0.3054, 0.2591, 0.652], ["O", 0.7897, 0.1199, 0.6174], ["O", 0.8173, 0.1883, 0.8604], ["O", 0.0367, 0.0374, 0.963], ["B", 0.4361, 0.742, 0.9095], ["B", 0.9793, 0.7879, 0.8839], ["B", 0.0322, 0.1633, 0.9578], ["O", 0.3882, 0.6013, 0.7414], ["Ge", 0.8424, 0.9637, 0.7884], ["Ge", 0.3472, 0.2888, 0.7441], ["Ge", 0.7364, 0.0507, 0.7327], ["O", 0.0154, 0.4791, 0.616], ["Ge", 0.5859, 0.2215, 0.7499], ["Ge", 0.0695, 0.4547, 0.8065], ["B", 0.6453, 0.0561, 0.6259], ["O", 0.8567, 0.473, 0.9162], ["O", 0.8504, 0.2069, 0.7151], ["Ge", 0.8091, 0.1709, 0.8246], ["O", 0.1266, 0.1473, 0.8659], ["O", 0.996, 0.6705, 0.7369], ["Ge", 0.0748, 0.6785, 0.7691], ["O", 0.5144, 0.7369, 0.6672], ["O", 0.6428, 0.9169, 0.7104], ["B", 0.8582, 0.33, 0.718], ["B", 0.5586, 0.1381, 0.8027], ["Ge", 0.0722, 0.6522, 0.8498], ["O", 0.52, 0.0281, 0.8761], ["O", 0.2287, 0.1418, 0.7627], ["O", 0.6865, 0.477, 0.8656], ["O", 0.7118, 0.5177, 0.7047], ["Ge", 0.2919, 0.8927, 0.8086], ["O", 0.972, 0.7304, 0.8584], ["O", 0.6889, 0.9102, 0.869], ["B", 0.5593, 0.4417, 0.9489], ["O", 0.5455, 0.849, 0.9223], ["O", 0.1388, 0.9545, 0.6609], ["Ge", 0.1945, 0.0266, 0.95], ["O", 0.1003, 0.5908, 0.9427], ["O", 0.6081, 0.0767, 0.7487], ["O", 0.4878, 0.4821, 0.9642], ["Ge", 0.4507, 0.8198, 0.6449], ["B", 0.4185, 0.3581, 0.6356], ["O", 0.2339, 0.7738, 0.8359], ["O", 0.5426, 0.2317, 0.8959], ["Ge", 0.6887, 0.0568, 0.8815], ["B", 0.0587, 0.3977, 0.6282], ["O", 0.3214, 0.6532, 0.9641], ["Ge", 0.0343, 0.6014, 0.9103], ["O", 0.4726, 0.0042, 0.8113], ["O", 0.1663, 0.8684, 0.9618], ["O", 0.9833, 0.1311, 0.9165], ["O", 0.6669, 0.3433, 0.6153], ["O", 0.5166, 0.9663, 0.9615], ["B", 0.4774, 0.1252, 0.8774], ["O", 0.2482, 0.8051, 0.7762], ["O", 0.7465, 0.0018, 0.8117], ["O", 0.9339, 0.8829, 0.8866], ["O", 0.0599, 0.5128, 0.773], ["O", 0.3786, 0.711, 0.617], ["Ge", 0.3455, 0.5072, 0.7101], ["Ge", 0.0804, 0.52, 0.6794], ["B", 0.4136, 0.5516, 0.7651], ["O", 0.1144, 0.7752, 0.6161], ["Ge", 0.2997, 0.2199, 0.8546], ["O", 0.2435, 0.5647, 0.6942], ["O", 0.2565, 0.3272, 0.7192], ["O", 0.3349, 0.8632, 0.66], ["O", 0.4014, 0.3706, 0.8741], ["O", 0.8717, 0.3822, 0.9717], ["O", 0.2043, 0.983, 0.8128], ["O", 0.4757, 0.2543, 0.7299], ["O", 0.7398, 0.5889, 0.6164], ["O", 0.2888, 0.256, 0.8198], ["B", 0.3757, 0.6194, 0.8128], ["O", 0.1375, 0.2893, 0.9636], ["O", 0.0086, 0.0452, 0.802], ["Ge", 0.8429, 0.993, 0.6309], ["O", 0.7292, 0.7308, 0.6947], ["O", 0.971, 0.274, 0.8083], ["O", 0.583, 0.4765, 0.9214], ["O", 0.5529, 0.4222, 0.6452], ["O", 0.7682, 0.3528, 0.737], ["B", 0.6596, 0.4547, 0.6254], ["O", 0.2391, 0.5158, 0.818], ["Ge", 0.1897, 0.0945, 0.6379], ["O", 0.4388, 0.6302, 0.7883], ["Ge", 0.6796, 0.8472, 0.6813], ["O", 0.7169, 0.8437, 0.615], ["O", 0.1934, 0.0602, 0.915], ["O", 0.3727, 0.1102, 0.8599], ["Ge", 0.5595, 0.7426, 0.8597], ["O", 0.0657, 0.6649, 0.6711], ["O", 0.0145, 0.0408, 0.6191], ["B", 0.6876, 0.5647, 0.8454], ["O", 0.6166, 0.9835, 0.6502], ["O", 0.6365, 0.3787, 0.9605], ["O", 0.3905, 0.3865, 0.6097], ["O", 0.9454, 0.4508, 0.7054], ["O", 0.7525, 0.1107, 0.9155], ["O", 0.4209, 0.4311, 0.767], ["Ge", 0.1862, 0.1145, 0.7975], ["O", 0.69, 0.2193, 0.8126], ["B", 0.6436, 0.5921, 0.6984], ["Ge", 0.8197, 0.5437, 0.7322], ["O", 0.3393, 0.1667, 0.9641], ["O", 0.273, 0.0716, 0.6104], ["O", 0.8643, 0.6425, 0.9636], ["O", 0.841, 0.9727, 0.6663], ["Ge", 0.797, 0.6494, 0.7913], ["O", 0.5013, 0.5206, 0.6981], ["O", 0.9785, 0.7168, 0.7929], ["O", 0.0903, 0.5697, 0.8791], ["O", 0.8434, 0.0264, 0.7552], ["O", 0.1114, 0.3233, 0.6162], ["Ge", 0.0561, 0.0522, 0.8957], ["O", 0.0465, 0.385, 0.6572], ["O", 0.6534, 0.8496, 0.9633], ["O", 0.7211, 0.5422, 0.8195], ["O", 0.3013, 0.6987, 0.9174], ["O", 0.5175, 0.2031, 0.783], ["O", 0.4492, 0.6708, 0.8878], ["Ge", 0.5552, 0.3939, 0.89], ["O", 0.7588, 0.7825, 0.7873], ["O", 0.4502, 0.7184, 0.8322], ["O", 0.7296, 0.5402, 0.7623], ["O", 0.0335, 0.7595, 0.9066], ["O", 0.9804, 0.5123, 0.8276], ["O", 0.6572, 0.6662, 0.8509], ["B", 0.865, 0.1235, 0.9283], ["Ge", 0.8207, 0.4787, 0.9509], ["B", 0.2449, 0.6503, 0.9428], ["O", 0.8894, 0.1412, 0.957], ["Ge", 0.1636, 0.8137, 0.6499], ["B", 0.5682, 0.8878, 0.9503], ["O", 0.5351, 0.0369, 0.6117]]}, "structure_after_r2scan": {"lattice_angstrom": [[9.567, 5.524, 0.0], [-9.567, 5.524, 0.0], [0.0, 0.0, 48.492]], "sites_fractional": [["Ga", 0.0052, 0.5019, 0.5794], ["Ga", 0.1666, 0.8345, 0.5804], ["Ga", 0.0078, 0.0054, 0.5775], ["Ga", 0.1673, 0.3377, 0.5798], ["Ga", 0.3405, 0.676, 0.5797], ["Ga", 0.3353, 0.1663, 0.5775], ["Ga", 0.4914, 0.4897, 0.5789], ["Ga", 0.6707, 0.831, 0.5778], ["Ga", 0.5031, 0.0045, 0.5748], ["Ga", 0.6713, 0.3355, 0.5782], ["Ga", 0.8229, 0.6555, 0.5819], ["Ga", 0.8338, 0.1686, 0.5762], ["N", 0.1714, 0.6699, 0.5661], ["N", 0.3322, 0.9958, 0.5642], ["N", 0.1698, 0.1727, 0.5653], ["N", 0.3321, 0.505, 0.5661], ["N", 0.5076, 0.8374, 0.5649], ["N", 0.5023, 0.3301, 0.5644], ["N", 0.6606, 0.6598, 0.5659], ["N", 0.8384, 0.0025, 0.5654], ["N", 0.6718, 0.1719, 0.5638], ["N", 0.8397, 0.5029, 0.5657], ["N", 0.994, 0.8302, 0.5677], ["N", 0.9992, 0.3329, 0.5647], ["Ga", 0.1676, 0.6671, 0.5259], ["Ga", 0.3321, 0.9987, 0.5246], ["Ga", 0.1673, 0.1684, 0.5251], ["Ga", 0.333, 0.501, 0.5257], ["Ga", 0.5005, 0.8327, 0.5249], ["Ga", 0.5004, 0.333, 0.5248], ["Ga", 0.6659, 0.6649, 0.5256], ["Ga", 0.8341, 0.0004, 0.5248], ["Ga", 0.6678, 0.1685, 0.5242], ["Ga", 0.8349, 0.501, 0.5257], ["Ga", 0.9986, 0.8316, 0.5262], ["Ga", 0.0003, 0.334, 0.525], ["N", 0.0, 0.5, 0.5118], ["N", 0.1667, 0.8333, 0.5118], ["N", 0.0, 0.0, 0.5118], ["N", 0.1667, 0.3333, 0.5118], ["N", 0.3333, 0.6667, 0.5118], ["N", 0.3333, 0.1667, 0.5118], ["N", 0.5, 0.5, 0.5118], ["N", 0.6667, 0.8333, 0.5118], ["N", 0.5, 0.0, 0.5118], ["N", 0.6667, 0.3333, 0.5118], ["N", 0.8333, 0.6667, 0.5118], ["N", 0.8333, 0.1667, 0.5118], ["Ga", 0.0, 0.5, 0.4715], ["Ga", 0.1667, 0.8333, 0.4715], ["Ga", 0.0, 0.0, 0.4715], ["Ga", 0.1667, 0.3333, 0.4715], ["Ga", 0.3333, 0.6667, 0.4715], ["Ga", 0.3333, 0.1667, 0.4715], ["Ga", 0.5, 0.5, 0.4715], ["Ga", 0.6667, 0.8333, 0.4715], ["Ga", 0.5, 0.0, 0.4715], ["Ga", 0.6667, 0.3333, 0.4715], ["Ga", 0.8333, 0.6667, 0.4715], ["Ga", 0.8333, 0.1667, 0.4715], ["N", 0.1667, 0.6667, 0.4583], ["N", 0.3333, 1.0, 0.4583], ["N", 0.1667, 0.1667, 0.4583], ["N", 0.3333, 0.5, 0.4583], ["N", 0.5, 0.8333, 0.4583], ["N", 0.5, 0.3333, 0.4583], ["N", 0.6667, 0.6667, 0.4583], ["N", 0.8333, 1.0, 0.4583], ["N", 0.6667, 0.1667, 0.4583], ["N", 0.8333, 0.5, 0.4583], ["N", 0.0, 0.8333, 0.4583], ["N", 1.0, 0.3333, 0.4583], ["Ga", 0.1667, 0.6667, 0.4179], ["Ga", 0.3333, 1.0, 0.4179], ["Ga", 0.1667, 0.1667, 0.4179], ["Ga", 0.3333, 0.5, 0.4179], ["Ga", 0.5, 0.8333, 0.4179], ["Ga", 0.5, 0.3333, 0.4179], ["Ga", 0.6667, 0.6667, 0.4179], ["Ga", 0.8333, 1.0, 0.4179], ["Ga", 0.6667, 0.1667, 0.4179], ["Ga", 0.8333, 0.5, 0.4179], ["Ga", 0.0, 0.8333, 0.4179], ["Ga", 1.0, 0.3333, 0.4179], ["N", 0.0, 0.5, 0.4047], ["N", 0.1667, 0.8333, 0.4047], ["N", 0.0, 0.0, 0.4047], ["N", 0.1667, 0.3333, 0.4047], ["N", 0.3333, 0.6667, 0.4047], ["N", 0.3333, 0.1667, 0.4047], ["N", 0.5, 0.5, 0.4047], ["N", 0.6667, 0.8333, 0.4047], ["N", 0.5, 0.0, 0.4047], ["N", 0.6667, 0.3333, 0.4047], ["N", 0.8333, 0.6667, 0.4047], ["N", 0.8333, 0.1667, 0.4047], ["Ga", 0.0, 0.5, 0.3644], ["Ga", 0.1667, 0.8333, 0.3644], ["Ga", 0.0, 0.0, 0.3644], ["Ga", 0.1667, 0.3333, 0.3644], ["Ga", 0.3333, 0.6667, 0.3644], ["Ga", 0.3333, 0.1667, 0.3644], ["Ga", 0.5, 0.5, 0.3644], ["Ga", 0.6667, 0.8333, 0.3644], ["Ga", 0.5, 0.0, 0.3644], ["Ga", 0.6667, 0.3333, 0.3644], ["Ga", 0.8333, 0.6667, 0.3644], ["Ga", 0.8333, 0.1667, 0.3644], ["N", 0.1667, 0.6667, 0.3512], ["N", 0.3333, 1.0, 0.3512], ["N", 0.1667, 0.1667, 0.3512], ["N", 0.3333, 0.5, 0.3512], ["N", 0.5, 0.8333, 0.3512], ["N", 0.5, 0.3333, 0.3512], ["N", 0.6667, 0.6667, 0.3512], ["N", 0.8333, 1.0, 0.3512], ["N", 0.6667, 0.1667, 0.3512], ["N", 0.8333, 0.5, 0.3512], ["N", 0.0, 0.8333, 0.3512], ["N", 1.0, 0.3333, 0.3512], ["H", 0.3333, 1.0, 0.3301], ["H", 0.1667, 0.1667, 0.3301], ["H", 0.3333, 0.5, 0.3301], ["H", 0.5, 0.8333, 0.3301], ["H", 0.6667, 0.6667, 0.3301], ["H", 0.6667, 0.1667, 0.3301], ["H", 0.8333, 0.5, 0.3301], ["H", 0.0, 0.8333, 0.3301], ["H", 1.0, 0.3333, 0.3301], ["Ga", 0.9919, 0.4933, 0.0013], ["Ga", 0.1657, 0.8376, 0.9983], ["Ga", 0.0, 0.001, 0.0028], ["Ga", 0.1693, 0.3329, 0.0012], ["Ga", 0.3291, 0.6651, 0.0012], ["Ga", 0.337, 0.168, 0.0016], ["Ga", 0.4991, 0.5004, 0.0006], ["Ga", 0.6615, 0.8331, 0.9994], ["Ga", 0.4989, 0.9927, 0.9979], ["Ga", 0.6642, 0.3377, 0.0002], ["Ga", 0.8345, 0.667, 1.0], ["Ga", 0.8348, 0.1714, 0.9991], ["N", 0.1591, 0.6663, 0.0119], ["N", 0.3365, 0.9983, 0.0128], ["N", 0.1684, 0.1661, 0.0146], ["N", 0.3324, 0.4988, 0.0136], ["N", 0.4959, 0.8298, 0.0144], ["N", 0.5002, 0.3342, 0.0143], ["N", 0.6679, 0.6693, 0.0124], ["N", 0.8321, 0.003, 0.0124], ["N", 0.6661, 0.1681, 0.0105], ["N", 0.8285, 0.4997, 0.0147], ["N", 0.9989, 0.8346, 0.0133], ["N", 0.0006, 0.3309, 0.0139], ["Ga", 0.1655, 0.6672, 0.053], ["Ga", 0.3341, 0.9992, 0.053], ["Ga", 0.1675, 0.1671, 0.0543], ["Ga", 0.3334, 0.4998, 0.0537], ["Ga", 0.4996, 0.8332, 0.0537], ["Ga", 0.5003, 0.3336, 0.054], ["Ga", 0.6672, 0.6674, 0.053], ["Ga", 0.8325, 0.0003, 0.0533], ["Ga", 0.6662, 0.1667, 0.0526], ["Ga", 0.8323, 0.5, 0.0541], ["Ga", 1.0, 0.8329, 0.0536], ["Ga", 0.9999, 0.3327, 0.0538], ["N", 0.0, 0.5, 0.0668], ["N", 0.1667, 0.8333, 0.0668], ["N", 0.0, 0.0, 0.0668], ["N", 0.1667, 0.3333, 0.0668], ["N", 0.3333, 0.6667, 0.0668], ["N", 0.3333, 0.1667, 0.0668], ["N", 0.5, 0.5, 0.0668], ["N", 0.6667, 0.8333, 0.0668], ["N", 0.5, 0.0, 0.0668], ["N", 0.6667, 0.3333, 0.0668], ["N", 0.8333, 0.6667, 0.0668], ["N", 0.8333, 0.1667, 0.0668], ["Ga", 0.0, 0.5, 0.1071], ["Ga", 0.1667, 0.8333, 0.1071], ["Ga", 0.0, 0.0, 0.1071], ["Ga", 0.1667, 0.3333, 0.1071], ["Ga", 0.3333, 0.6667, 0.1071], ["Ga", 0.3333, 0.1667, 0.1071], ["Ga", 0.5, 0.5, 0.1071], ["Ga", 0.6667, 0.8333, 0.1071], ["Ga", 0.5, 0.0, 0.1071], ["Ga", 0.6667, 0.3333, 0.1071], ["Ga", 0.8333, 0.6667, 0.1071], ["Ga", 0.8333, 0.1667, 0.1071], ["N", 0.1667, 0.6667, 0.1203], ["N", 0.3333, 1.0, 0.1203], ["N", 0.1667, 0.1667, 0.1203], ["N", 0.3333, 0.5, 0.1203], ["N", 0.5, 0.8333, 0.1203], ["N", 0.5, 0.3333, 0.1203], ["N", 0.6667, 0.6667, 0.1203], ["N", 0.8333, 1.0, 0.1203], ["N", 0.6667, 0.1667, 0.1203], ["N", 0.8333, 0.5, 0.1203], ["N", 0.0, 0.8333, 0.1203], ["N", 1.0, 0.3333, 0.1203], ["Ga", 0.1667, 0.6667, 0.1607], ["Ga", 0.3333, 1.0, 0.1607], ["Ga", 0.1667, 0.1667, 0.1607], ["Ga", 0.3333, 0.5, 0.1607], ["Ga", 0.5, 0.8333, 0.1607], ["Ga", 0.5, 0.3333, 0.1607], ["Ga", 0.6667, 0.6667, 0.1607], ["Ga", 0.8333, 1.0, 0.1607], ["Ga", 0.6667, 0.1667, 0.1607], ["Ga", 0.8333, 0.5, 0.1607], ["Ga", 0.0, 0.8333, 0.1607], ["Ga", 1.0, 0.3333, 0.1607], ["N", 0.0, 0.5, 0.1739], ["N", 0.1667, 0.8333, 0.1739], ["N", 0.0, 0.0, 0.1739], ["N", 0.1667, 0.3333, 0.1739], ["N", 0.3333, 0.6667, 0.1739], ["N", 0.3333, 0.1667, 0.1739], ["N", 0.5, 0.5, 0.1739], ["N", 0.6667, 0.8333, 0.1739], ["N", 0.5, 0.0, 0.1739], ["N", 0.6667, 0.3333, 0.1739], ["N", 0.8333, 0.6667, 0.1739], ["N", 0.8333, 0.1667, 0.1739], ["Ga", 0.0, 0.5, 0.2142], ["Ga", 0.1667, 0.8333, 0.2142], ["Ga", 0.0, 0.0, 0.2142], ["Ga", 0.1667, 0.3333, 0.2142], ["Ga", 0.3333, 0.6667, 0.2142], ["Ga", 0.3333, 0.1667, 0.2142], ["Ga", 0.5, 0.5, 0.2142], ["Ga", 0.6667, 0.8333, 0.2142], ["Ga", 0.5, 0.0, 0.2142], ["Ga", 0.6667, 0.3333, 0.2142], ["Ga", 0.8333, 0.6667, 0.2142], ["Ga", 0.8333, 0.1667, 0.2142], ["N", 0.1667, 0.6667, 0.2274], ["N", 0.3333, 1.0, 0.2274], ["N", 0.1667, 0.1667, 0.2274], ["N", 0.3333, 0.5, 0.2274], ["N", 0.5, 0.8333, 0.2274], ["N", 0.5, 0.3333, 0.2274], ["N", 0.6667, 0.6667, 0.2274], ["N", 0.8333, 1.0, 0.2274], ["N", 0.6667, 0.1667, 0.2274], ["N", 0.8333, 0.5, 0.2274], ["N", 0.0, 0.8333, 0.2274], ["N", 1.0, 0.3333, 0.2274], ["H", 0.3333, 1.0, 0.2485], ["H", 0.1667, 0.1667, 0.2485], ["H", 0.3333, 0.5, 0.2485], ["H", 0.5, 0.8333, 0.2485], ["H", 0.6667, 0.6667, 0.2485], ["H", 0.6667, 0.1667, 0.2485], ["H", 0.8333, 0.5, 0.2485], ["H", 0.0, 0.8333, 0.2485], ["H", 1.0, 0.3333, 0.2485], ["O", 0.308, 0.2592, 0.6524], ["O", 0.7868, 0.1184, 0.6176], ["O", 0.7966, 0.2033, 0.8604], ["O", 0.0304, 0.0438, 0.9626], ["B", 0.4609, 0.7029, 0.9112], ["B", 0.9964, 0.8156, 0.8805], ["B", 0.0246, 0.1688, 0.9589], ["O", 0.3925, 0.6181, 0.7456], ["Ge", 0.8371, 0.9673, 0.7887], ["Ge", 0.351, 0.3066, 0.7442], ["Ge", 0.7241, 0.0439, 0.7309], ["O", 0.0167, 0.4785, 0.6164], ["Ge", 0.5744, 0.2142, 0.7447], ["Ge", 0.0717, 0.458, 0.8085], ["B", 0.6427, 0.0543, 0.6263], ["O", 0.8793, 0.5012, 0.9151], ["O", 0.84, 0.1957, 0.7121], ["Ge", 0.8083, 0.1729, 0.8254], ["O", 0.1367, 0.1901, 0.8678], ["O", 0.999, 0.6608, 0.7355], ["Ge", 0.0803, 0.6798, 0.7678], ["O", 0.5081, 0.7376, 0.6688], ["O", 0.6698, 0.8914, 0.7137], ["B", 0.8517, 0.3203, 0.7158], ["B", 0.5667, 0.1368, 0.7984], ["Ge", 0.0882, 0.673, 0.8476], ["O", 0.5034, 0.0358, 0.8771], ["O", 0.2314, 0.156, 0.7617], ["O", 0.7142, 0.5478, 0.8679], ["O", 0.7111, 0.5131, 0.7048], ["Ge", 0.3002, 0.901, 0.8036], ["O", 0.9971, 0.7611, 0.855], ["O", 0.6851, 0.931, 0.8707], ["B", 0.5679, 0.4407, 0.9482], ["O", 0.5217, 0.8335, 0.9228], ["O", 0.1375, 0.9565, 0.6608], ["Ge", 0.1898, 0.0367, 0.9498], ["O", 0.1445, 0.6351, 0.9379], ["O", 0.5761, 0.0627, 0.7365], ["O", 0.4962, 0.4811, 0.9635], ["Ge", 0.447, 0.8189, 0.6453], ["B", 0.4211, 0.3596, 0.6361], ["O", 0.2414, 0.7732, 0.829], ["O", 0.5723, 0.2676, 0.886], ["Ge", 0.6752, 0.0723, 0.8827], ["B", 0.0682, 0.4036, 0.6285], ["O", 0.3301, 0.6493, 0.9645], ["Ge", 0.0537, 0.6337, 0.9087], ["O", 0.4816, 0.0042, 0.8079], ["O", 0.1592, 0.8775, 0.9615], ["O", 0.963, 0.1366, 0.9133], ["O", 0.663, 0.343, 0.6156], ["O", 0.5117, 0.9638, 0.9613], ["B", 0.4748, 0.1429, 0.875], ["O", 0.2528, 0.817, 0.7711], ["O", 0.7565, 0.9998, 0.8165], ["O", 0.9499, 0.91, 0.8814], ["O", 0.0677, 0.5173, 0.7748], ["O", 0.3785, 0.7094, 0.6173], ["Ge", 0.3517, 0.5306, 0.7134], ["Ge", 0.0852, 0.5276, 0.68], ["B", 0.4207, 0.5645, 0.7685], ["O", 0.1128, 0.7752, 0.616], ["Ge", 0.3009, 0.2411, 0.8538], ["O", 0.2437, 0.5834, 0.698], ["O", 0.2568, 0.3491, 0.7211], ["O", 0.3293, 0.8597, 0.6602], ["O", 0.4246, 0.4012, 0.8679], ["O", 0.9068, 0.4105, 0.9682], ["O", 0.2208, 0.9969, 0.8104], ["O", 0.4706, 0.266, 0.728], ["O", 0.7415, 0.59, 0.6164], ["O", 0.2819, 0.2618, 0.8187], ["B", 0.3771, 0.6171, 0.8172], ["O", 0.1305, 0.2945, 0.9639], ["O", 0.0087, 0.0413, 0.7989], ["Ge", 0.842, 0.9932, 0.6304], ["O", 0.7324, 0.7149, 0.6861], ["O", 0.975, 0.2774, 0.8112], ["O", 0.5899, 0.4711, 0.9207], ["O", 0.5554, 0.4265, 0.6462], ["O", 0.7626, 0.343, 0.7351], ["B", 0.6608, 0.457, 0.6259], ["O", 0.2395, 0.5113, 0.8198], ["Ge", 0.1898, 0.0969, 0.6378], ["O", 0.4468, 0.637, 0.7929], ["Ge", 0.6816, 0.8388, 0.6799], ["O", 0.7151, 0.8427, 0.6151], ["O", 0.189, 0.0797, 0.9153], ["O", 0.3551, 0.1186, 0.8616], ["Ge", 0.5856, 0.759, 0.8605], ["O", 0.0597, 0.6653, 0.6712], ["O", 0.014, 0.0423, 0.6189], ["B", 0.7173, 0.6119, 0.8434], ["O", 0.6126, 0.982, 0.6507], ["O", 0.6503, 0.3822, 0.9598], ["O", 0.3949, 0.3858, 0.6101], ["O", 0.9402, 0.4429, 0.704], ["O", 0.7375, 0.1204, 0.9169], ["O", 0.4284, 0.4436, 0.7684], ["Ge", 0.1874, 0.1204, 0.7962], ["O", 0.6998, 0.2184, 0.8071], ["B", 0.6459, 0.5893, 0.6974], ["Ge", 0.8214, 0.5362, 0.7315], ["O", 0.3378, 0.1733, 0.9639], ["O", 0.2718, 0.0725, 0.6104], ["O", 0.863, 0.6525, 0.9629], ["O", 0.8391, 0.9748, 0.6659], ["Ge", 0.8063, 0.6597, 0.7893], ["O", 0.5079, 0.5358, 0.7038], ["O", 0.9878, 0.7268, 0.7908], ["O", 0.1267, 0.6158, 0.8783], ["O", 0.8148, 0.0547, 0.7607], ["O", 0.1167, 0.3261, 0.6162], ["Ge", 0.0566, 0.0751, 0.8948], ["O", 0.0704, 0.4002, 0.6577], ["O", 0.6477, 0.846, 0.9626], ["O", 0.7389, 0.5618, 0.8192], ["O", 0.3257, 0.6063, 0.9174], ["O", 0.5199, 0.1955, 0.7788], ["O", 0.5262, 0.6671, 0.8912], ["Ge", 0.5718, 0.4259, 0.8865], ["O", 0.7675, 0.7907, 0.781], ["O", 0.4397, 0.7013, 0.8394], ["O", 0.7383, 0.5396, 0.7621], ["O", 0.0418, 0.7856, 0.9043], ["O", 0.9853, 0.5205, 0.8291], ["O", 0.7013, 0.7259, 0.8423], ["B", 0.8539, 0.1303, 0.9279], ["Ge", 0.8352, 0.4945, 0.9499], ["B", 0.2664, 0.6295, 0.9403], ["O", 0.8838, 0.1457, 0.9565], ["Ge", 0.1593, 0.814, 0.6499], ["B", 0.5574, 0.8797, 0.9501], ["O", 0.5323, 0.0331, 0.6118]]}, "definitions": "The barrier for holes is the channel's valence edge less the insulator's, and that for electrons is the insulator's conduction edge less the channel's. By our own rule, the glass's valence edge passes over one filled level for every 20 anions, which in oxides usually puts it 0.2 to 0.7 eV under the highest, and with nitrogen can put it further. Its conduction edge passes over up to as many empty levels that are spread over fewer than ten atoms.", "run_times": ["r²SCAN and HSE06 on the channel's crystal (4 atoms): 11 s on 16 vCPUs (Intel Xeon).", "melt, quench and vibrations of the glass with PET-MAD, 6 runs (126 atoms): 2,141 to 2,274 s each on 4 vCPUs (AMD EPYC).", "r²SCAN relaxation of the glass in the DFT code, 6 runs (126 atoms): 242 to 1,157 s each on 16 vCPUs (AMD EPYC, Intel Xeon).", "levels of the glass in the DFT code, once with HSE06 and twice with dielectric-dependent PBE0, 6 runs (126 atoms): 483 to 1,275 s each on 16 vCPUs (AMD EPYC, Intel Xeon).", "melt and quench of the insulator on the channel with PET-MAD, 10 runs (303 atoms): 736 to 1,977 s each on 16 vCPUs (AMD EPYC, Intel Xeon).", "r²SCAN relaxation of the stack in the DFT code, 10 runs (393 atoms): 445 to 1,421 s each on 16 vCPUs (AMD EPYC, Intel Xeon)."]}